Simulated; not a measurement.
{"formula": "C11H11FN2O", "space_group": "P2_1", "property": "Bader charges", "method": {"name": "r²SCAN+rVV10, with Bader's analysis of the density", "program": "our DFT code", "known_error": "In our tests on over 100 crystals, our DFT code's and VASP's mean charges of an element differed by 0.01 e in the median, and by about 0.3 e at most, in perchlorates, where our DFT code's match a calculation with all the electrons."}, "notes": ["Sites are numbered by element in the order of the structure's list, and are given only where an element's atoms differ by 0.05 e or more.", "A Bader charge is not an oxidation state: in a salt it's usually smaller, and in an alloy it also counts how the atoms share the space.", "Our own script averages the atoms' charges, and gives any maximum of the density on a bond between two like atoms of a non-metal or metalloid to those atoms.", "The remaining notes are on the crystal's structure and ground state.", "In a crystal of molecules, the gap in r²SCAN+rVV10 was typically 35 to 45% narrower than by G₀W₀ in our tests."], "structure": {"cell": {"a": 6.952, "b": 5.307, "c": 12.545, "beta": 95.45}, "sites": [["C", "2a", 0.0143, 0, 0.3737], ["C", "2a", 0.0238, 0.671, 0.7098], ["C", "2a", 0.0864, 0.39, 0.2886], ["C", "2a", 0.1606, 0.0436, 0.4549], ["C", "2a", 0.1876, 0.6192, 0.7948], ["C", "2a", 0.2166, 0.0215, 0.0684], ["C", "2a", 0.2343, 0.4365, 0.3688], ["C", "2a", 0.2675, 0.2621, 0.4503], ["C", "2a", 0.347, 0.9871, 0.1559], ["C", "2a", 0.3724, 0.7412, 0.7601], ["C", "2a", 0.4005, 0.3487, 0.0794], ["H", "2a", 0.056, 0.5267, 0.2248], ["H", "2a", 0.0695, 0.3284, 0.6262], ["H", "2a", 0.0985, 0.901, 0.0382], ["H", "2a", 0.155, 0.7066, 0.8704], ["H", "2a", 0.1906, 0.9115, 0.5203], ["H", "2a", 0.2208, 0.3203, 0.8869], ["H", "2a", 0.3218, 0.6052, 0.37], ["H", "2a", 0.3668, 0.8389, 0.2145], ["H", "2a", 0.352, 0.9445, 0.7505], ["H", "2a", 0.4043, 0.6597, 0.6838], ["H", "2a", 0.4677, 0.5276, 0.0654], ["O", "2a", 0.2169, 0.3578, 0.8089], ["N", "2a", 0.2512, 0.2488, 0.021], ["N", "2a", 0.4628, 0.1967, 0.1621], ["F", "2a", 0.4086, 0.3102, 0.53]], "relaxed_in": "r²SCAN+rVV10", "starting_structure": "a measured one from the Crystallography Open Database"}, "values": {"mean_charges_e": {"C": 0.28, "H": 0.13, "O": -1.2, "N": -1.32, "F": -0.7}, "charges_of_unlike_sites_e": {"C1": -0.03, "C2": -0.02, "C3": -0.03, "C4": 0.0, "C5": 0.59, "C6": 0.43, "C7": 0.0, "C8": 0.44, "C9": 0.37, "C10": 0.35, "C11": 1.04, "H1": 0.07, "H2": 0.08, "H3": 0.1, "H4": 0.02, "H5": 0.08, "H6": 0.62, "H7": 0.08, "H8": 0.1, "H9": 0.08, "H10": 0.06, "H11": 0.13}, "mean_basin_volumes_Å3": {"C": 9.5, "H": 6.0, "O": 16.4, "N": 13.2, "F": 16.4}}, "ground_state": {"method": "r²SCAN+rVV10", "program": "our DFT code", "energy_above_hull_meV_per_atom": 243, "magnetic_order": "none"}, "notes_on_the_results": {"notes": ["The remaining notes are on the crystal's structure and ground state.", "Its volume ends 8% smaller than in the measured structure from which it began. The calculation leaves out thermal and zero-point expansion."]}, "run_times": {"this_property": ["Our DFT code, r²SCAN+rVV10 single point with Bader charges (52 atoms, 105 k-points): 33 s on 16 vCPUs (AMD EPYC)."]}}